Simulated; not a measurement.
{"formula": "BiN2F3", "space_group": "P2_1/m", "property": "surface energy and band edges", "of": {"face": "(1 0 -4)", "termination": "2 N (out of BiN2F3), with N2F3 (out of BiN2F3) at 1.50 Å, Bi (out of BiN2F3) at 1.93 Å, BiN2F3 at 3.01 Å, BiF3 (out of BiN2F3) at 3.41 Å and BiN2F3 at 4.53 Å beneath it as cut"}, "method": {"name": "r²SCAN+rVV10 on a slab", "program": "dft"}, "notes": ["The cut isn't flat, but goes round some atoms.", "The cut breaks 1.4 Bi–F (2.16 Å) bonds per nm², for the two new faces together.", "The slab is bare and stoichiometric. A learned potential (PET-OMat) chose its cut and starting positions, from which r²SCAN+rVV10 relaxed it.", "The values leave out spin–orbit coupling.", "The remaining notes are on the crystal's structure and ground state.", "Without spin–orbit coupling, the gap in r²SCAN+rVV10 of a compound of Pb, Bi or Po can be far wider than the real one, as it is in PbTe and Bi₂Te₃.", "With spin–orbit coupling a gap in r²SCAN+rVV10 is usually too narrow, so it needn't be nearer the real one than the gap without."], "caution": "Some of these results are doubtful; see the notes after them.", "values": {"surface_energy_J_per_m2": null, "ionisation_energy_eV": null, "electron_affinity_eV": null}, "structure": {"cell": {"a": 4.421, "b": 7.145, "c": 6.659, "beta": 86.03}, "sites": [["Bi", "2e", -0.0869, 0.25, 0.0629], ["N", "2e", 0.257, 0.25, 0.4631], ["N", "2e", 0.4801, 0.25, 0.5246], ["F", "2e", 0.399, 0.25, -0.0042], ["F", "4f", -0.0654, 0.0556, 0.8206]], "relaxed_in": "r²SCAN+rVV10", "starting_structure": "a calculated one from the Alexandria database", "slab": {"atoms": 84, "thickness_A": 10.6, "surface_cell": {"a": 7.14, "b": 19.32, "gamma": 90.0}}}, "ground_state": {"method": "r²SCAN+rVV10", "program": "dft", "energy_above_hull_meV_per_atom": 102, "magnetic_order": "none"}, "notes_on_the_results": {"notes": ["More than 3.5 Å below the face, neighbouring atoms move 0.8 Å against each other as the slab relaxes, so it may no longer be a piece of this crystal. So its figures are unreliable, and none is given as a value.", "The remaining notes are on the crystal's structure and ground state.", "The crystal's relaxation moved far from the starting structure."], "on_the_method": {"known_error": "None applies, since it gives no value."}}, "run_times": {"this_property": ["The learned potential PET-OMat, first guess at the structure, which DFT may not use (12 atoms): 11 s on 4 vCPUs (Intel Xeon).", "The learned potential PET-OMat, screening and relaxations of candidate slabs, 3 runs (at most 128 atoms): from 2.4 min (1 face) to 7.2 min (15 faces) on 16 vCPUs (Intel Xeon), summing to 13 min.", "r²SCAN+rVV10 relaxation in a fixed cell, 10 runs (cell with vacuum): from 9 s (36 atoms, 12 k-points, 2 steps) to 3.1 min (84 atoms, 3 k-points, 21 steps) on 16 vCPUs, summing to 12 min.", "r²SCAN+rVV10 single point, 12 runs (cell with vacuum): from 5 s (24 atoms, 15 k-points) to 56 s (84 atoms, 6 k-points) on 16 vCPUs, summing to 4.8 min.", "r²SCAN+rVV10 single point, 5 runs: from 9 s (12 atoms, 60 k-points) to 18 s (24 atoms, 6 k-points, cell with vacuum) on 4 vCPUs (Intel Xeon), summing to 66 s.", "r²SCAN+rVV10 single point with band energies, 4 runs (cell with vacuum): from 16 s (36 atoms, 15 k-points, bands at 26 k-points) to 5.1 min (132 atoms, 6 k-points, bands at 10 k-points) on 16 vCPUs, summing to 6.5 min.", "r²SCAN+rVV10 single point with band energies, 2 runs (12 atoms, bands at 1 k-point): 7 s (24 k-points) and 8 s (45 k-points) on 4 vCPUs (Intel Xeon).", "HSE06 single point with band energies (12 atoms, 24 k-points, bands at 3 k-points): 7 s on 16 vCPUs (AMD EPYC).", "HSE06 single point, 4 runs (cell with vacuum): from 24 s (24 atoms, 6 k-points) to 1.9 min (84 atoms, 2 k-points) on 16 vCPUs, summing to 3.5 min.", "Together these used 11 vCPU-hours.", "These runs were for 6 cuts of its faces together."]}}